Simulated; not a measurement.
{"formula": "SiC", "space_group": "F-43m", "property": "quasiparticle band gap", "method": {"name": "G₀W₀ from r²SCAN, without phonons or spin–orbit coupling", "program": "dft", "known_error": "In our tests on 44 semiconductors without heavy atoms, none an oxide, G₀W₀ from r²SCAN missed the measured band gap by 0.15 eV on average, and was more often too wide."}, "notes": ["The DFT code gives the quasiparticle levels, and our own scripts extrapolate them in plane waves and k-points and interpolate them onto a denser mesh of k-points."], "caution": "The crystal's structure or ground state is in some doubt; see the notes after the results.", "structure": {"cell": {"a": 4.356}, "sites": [["Si", "4a", 0, 0, 0], ["C", "4c", 0.25, 0.25, 0.25]], "relaxed_in": "r²SCAN", "starting_structure": "a measured one from the Crystallography Open Database"}, "values": {"band_gap_eV": 2.57, "gap_type": "indirect", "valence_top_at": "Γ", "conduction_bottom_at": "X", "least_direct_gap_eV": 6.01, "least_direct_gap_at": "X", "numerical_error_eV": 0.05, "quasiparticle_weight_at_valence_top": 0.8, "quasiparticle_weight_at_conduction_bottom": 0.83, "gap_between_the_same_states_in_r²SCAN_eV": 1.71, "gap_between_the_same_states_with_bare_exchange_eV": 8.2}, "measured": ["The measured band gap is 2.42 eV, at 2 K, taken here to be of the form with space group F-43m (quoted by Camargo-Martínez and Baquero, arXiv:1206.3780, 2012).", "A measured gap includes the effects of vibrations and of spin–orbit coupling, which usually narrow it, and an optical one is lower again by the exciton's binding. Where the gap is indirect, a value that isn't said to be direct or indirect may be the lowest direct gap.", "Measured: band gap 2.3 eV (3C, indirect).", "Measured: band gap 2.3 eV (β (cubic, 3C)).", "Measured: band gap 2.2 eV (β (cubic, diamond-type)).", "Measured: smallest direct gap 6.0 eV (cubic, 300 K).", "Measured: smallest direct gap 6.0 eV (3C, 298 K)."], "ground_state": {"method": "r²SCAN", "program": "dft", "energy_above_hull_meV_per_atom": 0, "band_gap_eV": 1.71, "magnetic_order": "none"}, "notes_on_the_results": {"notes": ["On 512 k-points, with the screening and the empty bands cut off at 100 eV, G₀W₀'s gap is an unconverged 2.22 eV. Extrapolating the mesh, from 128 and 512 points, changes that by 0.00 eV. Extrapolating the basis, by runs with harder PAW files and cutoffs of up to 600 eV on a coarser mesh, changes it by +0.35 eV. The numerical error is about ±0.05 eV, mostly from the basis.", "The remaining notes are on the crystal's structure and ground state.", "One structure of this formula that might lie lower, SiC (space group R3m, with 98 atoms in its primitive cell), went uncalculated, so the energy above the hull may be too low."]}, "run_times": {"this_property": ["G₀W₀@r²SCAN quasiparticle energies with their ground state, 6 runs (2 atoms): from 1 s (16 k-points, 51 bands, 100 eV screening cutoff) to 17 s (8×8×8 k-mesh, 51 bands, 100 eV screening cutoff) on 4 vCPUs (Intel Xeon), summing to 51 s.", "r²SCAN single point with band energies (2 atoms, 432 k-points, bands at 25 k-points): 1 s on 4 vCPUs (Intel Xeon).", "Together these used 3.5 vCPU-minutes."]}}